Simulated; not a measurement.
{"formula": "C12H12O6P2Pb", "space_group": "C2/c", "property": "one free layer's structure and bands, and the energy to peel it off the crystal", "method": {"name": "r²SCAN+rVV10, with HSE06 for the gap that is marked so", "program": "dft", "known_error": "In our tests its exfoliation energies lay within the wide scatter of measurements for three crystals and 35% under the one measurement for a fourth, the gaps of 11 monolayers were on average a fifth narrower than tunnelling spectra give on a substrate (which itself narrows them), and the ionisation energies of three dichalcogenides were within 0.15 eV of the usual values on a substrate, so that with the narrow gaps their affinities came out 0.4 to 0.6 eV too large, while wide-gap BN's ionisation energy was 1.5 eV too small. Those tests were all without HSE06."}, "notes": ["X lies along the layer's a, and Y along its b.", "Here k is in the reciprocal vectors of the layer's cell.", "The layer's other figures leave out spin–orbit coupling.", "The shortest contact between the crystal's layers is H–H.", "The layer was relaxed with about 14 Å of vacuum between its images, keeping its symmetry, and wasn't tested for distortions or unstable vibrations. Its cell is converged to about 0.3% by its stress, with any steps made between relaxations in fixed cells.", "The space group and the ground state are the bulk crystal's, as are the sizes of the errors in the later notes, though their warnings about the method hold for the layer too.", "The remaining notes are on the crystal's structure and ground state.", "The gap in r²SCAN+rVV10 is typically 20 to 30% too narrow, by our tests."], "caution": "Some of these results are doubtful; see the notes after them.", "structure": {"free_layer": {"layer_group_in_its_standard_setting": "p2/b11", "cell": {"a": 5.492, "b": 8.211, "gamma": 90.0}, "columns": ["element", "x", "y", "height_Å"], "atoms": [["Pb", 0.4215, 0.25, 0.0], ["Pb", 0.5785, 0.75, 0.0], ["H", 0.2977, 0.4707, -7.509], ["H", 0.7023, 0.9707, -7.509], ["H", 0.0551, 0.1384, -6.789], ["H", 0.9449, 0.6384, -6.789], ["H", 0.406, 0.8705, -5.824], ["H", 0.594, 0.3705, -5.824], ["H", 0.1109, 0.2057, -4.411], ["H", 0.8891, 0.7057, -4.411], ["H", 0.4632, 0.9372, -3.436], ["H", 0.5368, 0.4372, -3.436], ["H", 0.1575, 0.9788, -1.769], ["H", 0.8425, 0.4788, -1.769], ["H", 0.1575, 0.5212, 1.769], ["H", 0.8425, 0.0212, 1.769], ["H", 0.4632, 0.5628, 3.436], ["H", 0.5368, 0.0628, 3.436], ["H", 0.1109, 0.2943, 4.411], ["H", 0.8891, 0.7943, 4.411], ["H", 0.406, 0.6295, 5.824], ["H", 0.594, 0.1295, 5.824], ["H", 0.0551, 0.3616, 6.789], ["H", 0.9449, 0.8616, 6.789], ["H", 0.2977, 0.0293, 7.509], ["H", 0.7023, 0.5293, 7.509], ["C", 0.2741, 0.501, -6.462], ["C", 0.7259, 0.001, -6.462], ["C", 0.0761, 0.5952, -6.061], ["C", 0.9239, 0.0952, -6.061], ["C", 0.4407, 0.445, -5.52], ["C", 0.5593, 0.945, -5.52], ["C", 0.0446, 0.6335, -4.719], ["C", 0.9554, 0.1335, -4.719], ["C", 0.4096, 0.4829, -4.175], ["C", 0.5904, 0.9829, -4.175], ["C", 0.2114, 0.5774, -3.769], ["C", 0.7886, 0.0774, -3.769], ["C", 0.2114, 0.9226, 3.769], ["C", 0.7886, 0.4226, 3.769], ["C", 0.4096, 0.0171, 4.175], ["C", 0.5904, 0.5171, 4.175], ["C", 0.0446, 0.8666, 4.719], ["C", 0.9554, 0.3665, 4.719], ["C", 0.4407, 0.055, 5.52], ["C", 0.5593, 0.555, 5.52], ["C", 0.0761, 0.9048, 6.061], ["C", 0.9239, 0.4048, 6.061], ["C", 0.2741, 0.999, 6.462], ["C", 0.7259, 0.499, 6.462], ["P", 0.1702, 0.6255, -2.031], ["P", 0.8298, 0.1255, -2.031], ["P", 0.1702, 0.8745, 2.031], ["P", 0.8298, 0.3745, 2.031], ["O", 0.1108, 0.0991, -1.756], ["O", 0.8892, 0.5991, -1.756], ["O", 0.2271, 0.8025, -1.742], ["O", 0.7729, 0.3025, -1.742], ["O", 0.329, 0.5152, -1.195], ["O", 0.671, 0.0152, -1.195], ["O", 0.329, 0.9848, 1.195], ["O", 0.671, 0.4848, 1.195], ["O", 0.2271, 0.6975, 1.742], ["O", 0.7729, 0.1975, 1.742], ["O", 0.1108, 0.4009, 1.756], ["O", 0.8892, 0.901, 1.756]], "relaxed_in": "r²SCAN+rVV10"}, "bulk_crystal": {"cell": {"a": 31.244, "b": 5.463, "c": 8.229, "beta": 101.05}, "sites": [["Pb", "4e", 0, 0.079, 0.25], ["H", "8f", 0.0579, 0.3406, 0.5635], ["H", "8f", 0.1121, 0.0323, 0.6496], ["H", "8f", 0.1441, 0.393, 0.3927], ["H", "8f", 0.1899, 0.0875, 0.7738], ["H", "8f", 0.2218, 0.4499, 0.5145], ["H", "8f", 0.2452, 0.2027, 0.2057], ["C", "8f", 0.123, 0.2887, 0.0117], ["C", "8f", 0.1363, 0.0932, 0.1189], ["C", "8f", 0.1541, 0.4534, 0.9747], ["C", "8f", 0.1802, 0.063, 0.1888], ["C", "8f", 0.1979, 0.4219, 0.0441], ["C", "8f", 0.211, 0.2268, 0.1513], ["P", "8f", 0.0664, 0.3303, 0.9231], ["O", "8f", 0.0391, 0.1713, 0.0136], ["O", "8f", 0.0568, 0.2737, 0.7395], ["O", "8f", 0.0575, 0.3869, 0.4432]], "relaxed_in": "r²SCAN+rVV10", "starting_structure": "a measured one from the Crystallography Open Database"}}, "values": {"exfoliation_energy_meV_per_Å2": 12.5, "exfoliation_energy_meV_per_atom": 9, "layer_band_gap_eV": 4.61, "layer_gap_is_direct": null, "layer_least_direct_gap_eV": 4.63, "layer_least_direct_gap_at": "a point near k = (0.5, 0.27)", "layer_band_gap_hse06_eV": 5.38, "layer_band_gap_with_spin_orbit_eV": 4.6, "layer_ionisation_energy_eV": 5.79, "layer_electron_affinity_eV": 1.17, "layer_magnetic_order": "none", "layer_thickness_between_outermost_nuclei_Å": 15.02, "layer_strain_when_freed_percent": {"least": -0.2, "greatest": 0.5}, "layer_spacing_in_the_crystal_Å": 15.33, "shortest_contact_between_layers_Å": 2.31}, "ground_state": {"method": "r²SCAN+rVV10", "program": "dft", "energy_above_hull_meV_per_atom": 120, "magnetic_order": "none"}, "notes_on_the_results": {"notes": ["The layer's gap comes out indirect, with its valence top at S and its conduction bottom at X, but by under 0.1 eV, too little for the method to settle.", "In HSE06, by the DFT code, at the same positions and without spin–orbit coupling, the layer's gap is 5.38 eV, direct or nearly so. The crystal's gap in HSE06 is 5.36 eV.", "In the DFT code's r²SCAN+rVV10, the layer's gap is 4.60 eV with spin–orbit coupling and 4.61 eV without."]}, "run_times": {"this_property": ["r²SCAN+rVV10 single point, 12 runs (66 atoms): from 12 s to 20 s (both of those: 30 k-points) on 16 vCPUs (AMD EPYC), summing to 2.9 min.", "r²SCAN+rVV10 relaxation in a fixed cell, 7 runs (66 atoms): from 28 s (15 k-points, cell with vacuum, 5 steps) to 54 s (15 k-points, cell with vacuum, 10 steps) on 16 vCPUs (AMD EPYC), summing to 4.3 min.", "r²SCAN+rVV10 single point with band energies, 6 runs (66 atoms, 15 k-points, cell with vacuum): from 24 s (bands at 22 k-points) to 66 s (bands at 61 k-points) on 16 vCPUs (AMD EPYC), summing to 4.5 min.", "HSE06 single point with band energies, 2 runs (66 atoms): 30 s (15 k-points, bands at 6 k-points) and 51 s (6 k-points, bands at 7 k-points, cell with vacuum) on 32 vCPUs (AMD EPYC).", "r²SCAN+rVV10+SOC single point with band energies (66 atoms, 8 k-points, bands at 15 k-points, cell with vacuum): 58 s on 16 vCPUs (AMD EPYC).", "Together these used 4.1 vCPU-hours."]}}